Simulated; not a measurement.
{"formula": "BaPuCl6", "space_group": "R-3", "property": "magnetic ordering temperature, exchange couplings and magnons", "method": {"name": "r²SCAN+U (U = 1 eV on Pu) fit to collinear orders' energies, with a classical Monte Carlo", "program": "The DFT code and UppASD 6.0.2", "known_error": "Our tests had too few crystals with such spins to give its error."}, "notes": ["These values belong to the calculated collinear order, which may well not be the real one, and another order would have others.", "The couplings are from the energies of collinear orders, with the relaxed crystal held. 10 runs were made, in cells of up to 32 atoms. The k-meshes have 12 to 25 points.", "The Curie–Weiss temperature is much rougher than an ordering temperature, and can have the wrong sign where couplings compete.", "With the same couplings, quantum spins S would have mean-field and Curie–Weiss temperatures (S + 1)/S times as large as these classical ones.", "With a U the couplings and magnons may still be too strong. Classical spins order too low, which can hide that in the temperature.", "The remaining notes are on the crystal's structure and ground state.", "r²SCAN+U can choose the wrong magnetic order, or give one to a crystal that really has none."], "caution": "Some of these results are doubtful; see the notes after them.", "values": {"curie_temperature_K": null}, "structure": {"cell": {"a": 6.787, "c": 20.022}, "sites": [["Ba", "3a", 0, 0, 0], ["Pu", "3b", 0, 0, 0.5], ["Cl", "18f", 0.0086, 0.3785, 0.0886]], "relaxed_in": "r²SCAN+U (U = 1 eV on Pu)", "starting_structure": "a calculated one from the Open Quantum Materials Database"}, "ground_state": {"method": "r²SCAN+U", "program": "dft", "energy_above_hull_meV_per_atom": 24, "magnetic_order": "ferromagnetic", "kind_of_order_is_decided_in_this_method": false}, "notes_on_the_results": {"notes": ["The fit is too poor for any of the figures below to be given as a value. Such a misfit comes from couplings of more than two spins, from orbitals that are filled differently in different orders, or from longer couplings than could be fitted.", "They are fitted to E = −Σ J e·e over pairs of unit vectors, so a positive J favours parallel spins. There are 2 couplings, out to 7.7 Å, which take in those of longer bonds. The fit misses the energies by 0.01 meV per spin, where those energies span 0.14 meV per spin. The spins are Pu 4.0 μB, by the orders' net moments. Spin–orbit coupling is left out, and the functional describes the f moments of Pu badly, so what follows may be far from the truth.", "The chief couplings in meV, each with the first atom's number of such neighbours: Pu–Pu +0.02 (6 at 6.79 Å), +0.02 (6 at 7.74 Å).", "All of one atom's couplings add up to: Pu +0.20 meV.", "In the model this order is stable against every small turn, so no spiral, canting or other order lies lower.", "In a classical Monte Carlo (UppASD) it orders at 0.62 K, against 0.78 K in mean field. The Curie–Weiss temperature is +0.78 K for these classical spins.", "Magnons, by UppASD's linear spin-wave theory without anisotropy: their band is 0.14 meV wide, and the stiffness D of ħω = Dq² is 0.88 meV Å², the geometric mean of three principal values that run from 0.75 to 1.2. That is an exchange stiffness A of 0.01 pJ/m.", "The remaining notes are on the crystal's structure and ground state.", "The ground state's moments on plutonium are the spins alone, without the orbital moments that spin–orbit coupling brings. The real moments on plutonium, and their order, may be quite different, or they may vanish.", "The magnetic order is undecided, since the lowest states are too close to rank with confidence.", "The gap depends on the order: in r²SCAN+U and on the same k-points, another state, with opposed spins and no net moment, has a gap that is 0.06 eV wider."]}, "run_times": {"this_property": ["r²SCAN+U single point, 8 runs (spin-polarised): from 27 s (16 atoms, 18 k-points) to 2.1 min (32 atoms, 12 k-points) on 16 vCPUs (Intel Xeon), summing to 8.1 min.", "r²SCAN+U single point, 2 runs (16 atoms, 25 k-points, spin-polarised): 50 to 70 s each on 4 vCPUs (Intel Xeon).", "UppASD, classical Heisenberg Monte Carlo temperature scan with the model's ground state and spin waves (1 spin and 6 couplings per cell, supercells of some thousands of spins): 23 s on 16 vCPUs (AMD EPYC).", "Together these used 2.4 vCPU-hours."]}}